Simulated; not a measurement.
{"formula": "Be3Mn4Si3O12S", "space_group": "P-43n", "property": "the elastic constants, and the bulk, shear and Young's moduli, in HSE06+D3", "method": {"name": "small strains in HSE06, starting from the crystal as relaxed in HSE06+D3", "program": "dft", "run_in": "HSE06+D3", "as_run": ["The DFT code strained the relaxed crystal in HSE06+D3. Its stresses aren't corrected for its coarse k-mesh, since we make no such correction for a magnetic insulator."], "in_general": "The crystal is relaxed in HSE06, with D3 dispersion if its ground state is in HSE06+D3 or has layers, chains or molecules, and strained slightly along each independent direction, in its magnetic order. Each cell's atoms are relaxed on a coarse k-mesh, and r²SCAN's change of stress on a fine one corrects for that, except in magnetic, correlated or nearly gapless insulators. The moduli are Hill's means at 0 K. The DFT code relaxes the crystal and each strained cell's atoms, and gives the stresses. Our own scripts combine them and fit the constants."}, "notes": ["The DFT code strained the relaxed crystal in HSE06+D3. Its stresses aren't corrected for its coarse k-mesh, since we make no such correction for a magnetic insulator."], "caution": "Some of these results are doubtful; see the notes after them.", "structure": {"cell": {"a": 8.218}, "sites": [["Be", "6c", 0.25, 0.5, 0], ["Mn", "8e", 0.1693, 0.1693, 0.1693], ["Si", "6d", 0.25, 0, 0.5], ["O", "24i", 0.0847, 0.3591, 0.6407], ["S", "2a", 0, 0, 0]], "relaxed_in": "HSE06+D3", "starting_structure": "a calculated one from the Materials Project"}, "values": {"bulk_modulus_in_HSE06+D3_in_GPa": 128, "shear_modulus_in_HSE06+D3_in_GPa": 47, "Young's_modulus_in_HSE06+D3_in_GPa": 126}, "notes_on_the_results": {"notes": ["Elastic constants in GPa (atoms relaxed under strains of about 1%, averaged over magnetic domains): C₁₁ = 178, C₁₂ = 103, C₄₄ = 55.4.", "A polycrystal, by Hill's mean: bulk modulus 128 GPa, shear modulus 47.2 GPa, Young's modulus 126 GPa, Poisson's ratio 0.34."], "on_the_method": {"caveats": ["D3's coefficients change steeply with this crystal's size, which may have given it a false cell, energy, modulus or magnetic order."]}}, "run_times": {"this_calculation": ["HSE06+D3 relaxation in a fixed cell for the elastic constants, 5 runs (46 atoms, 8 k-points, spin-polarised): from 85 s (2 steps) to 5.2 min (5 steps) on 16 vCPUs, summing to 17 min."]}}